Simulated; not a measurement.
{"formula": "CsBr", "space_group": "Pm-3m", "property": "relaxed structure and ground state", "method": {"name": "PBE0", "program": "dft", "in_general": "The crystal is relaxed with density functional theory in a plane-wave PAW code, using PBE0, a hybrid functional with a quarter of exact exchange, with spin. DFT starts from a learned potential's guess (PET-MAD or PET-OMat) where that lies near the starting structure, and from the starting structure too where the guess goes far. A few collinear magnetic orders are tried wherever a moment survives, and the relaxation keeps the starting symmetry unless such an order lowers it. All this is at 0 K, for perfectly ordered crystals, without zero-point energy, spin–orbit coupling, a Hubbard U or long-range dispersion forces. Here r²SCAN relaxes each crystal first and searches its magnetic orders. PBE0 then relaxes it again on a coarser k-mesh, and its energy is corrected to the usual mesh by the change that r²SCAN shows between the two. In HSE06, where we tested it, that leaves an error of about 2 meV per atom in an insulator, and up to 20 in a metal. Where both functionals give a crystal no moments and a gap of over 0.15 eV, and r²SCAN shows that the coarser mesh displaces its structure, that is corrected in the same way."}, "structure": {"cell": {"a": 4.351}, "sites": [["Cs", "1a", 0, 0, 0], ["Br", "1b", 0.5, 0.5, 0.5]], "relaxed_in": "PBE0", "starting_structure": "a measured one from the Crystallography Open Database", "before_relaxation": {"space_group": "Pm-3m", "cell": {"a": 4.286}, "sites": [["Cs", "1a", 0, 0, 0], ["Br", "1b", 0.5, 0.5, 0.5]]}}, "values": {"volume_Å3_per_atom": 41.18, "density_g_per_cm3": 4.29, "formation_energy_eV_per_atom": -1.921, "band_gap_eV": 6.22, "least_direct_gap_eV": 6.23, "magnetic_order": "none"}, "measured": ["Measured at an unlisted temperature: a = 4.286 Å (Wyckoff, Crystal Structures, volume 1, 1963; COD 9008788). That cell is probably in the old kX units, and so may be 0.2% too short. The relaxed volume is 4.6% larger."], "notes_on_the_results": {"notes": ["Relaxed CsBr: space group Pm-3m, 2 atoms in the primitive cell, 41.18 Å³ per atom, 4.29 g/cm³", "Neighbours: Cs has 8 Br at 3.77 Å [CsBr₈ cube]. Br has 8 Cs at 3.77 Å.", "Formation energy: −1.921 eV per atom, from bcc Cs (space group Im-3m) and solid Br₂ (space group Cmce).", "Magnetism: no moments.", "r²SCAN had relaxed the crystal to 40.42 Å³ per atom.", "Band gap (PBE0): 6.22 eV, indirect, from M to Γ. The least direct gap is 6.23 eV, at Γ. On this structure r²SCAN's gap is 5.11 eV, and direct."]}, "run_times": {"this_calculation": ["The learned potential PET-MAD, first guess at the structure, which DFT may not use (2 atoms): 14 s on 4 vCPUs (Intel Xeon).", "r²SCAN single point, 3 runs (2 atoms): from 1 s (500 k-points) to 2 s (108 k-points, spin-polarised) on 4 vCPUs (Intel Xeon), summing to 4 s.", "r²SCAN relaxation, 2 runs (2 atoms): 3 s (108 k-points, 4 steps) and 3 s (500 k-points, 3 steps) on 4 vCPUs (Intel Xeon).", "PBE0 relaxation (2 atoms, 54 k-points, 4 steps): 8 s on 16 vCPUs (Intel Xeon).", "r²SCAN single point with band energies, 2 runs (2 atoms, 108 k-points): 2 s (bands at 48 k-points) and 7 s (bands at 12 k-points) on 4 vCPUs (Intel Xeon).", "PBE0 single point with band energies (2 atoms, 54 k-points, bands at 1 k-point): 3 s on 16 vCPUs (Intel Xeon).", "Together these used 5.1 vCPU-minutes."]}}